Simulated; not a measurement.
{"formula": "Ce8Sb2S15", "space_group": "I4_1cd", "property": "cell", "units": {"volume": "Å³ per atom", "a": "Å", "c": "Å"}, "notes": ["A calculated cell leaves out zero-point and thermal expansion, unless its method names them.", "The starting structure is a measured one from the Crystallography Open Database, with 100 atoms in the primitive cell.", "Each ground state has the lowest of a few collinear magnetic orders, which needn't be the real crystal's.", "A method without structure_from relaxed the crystal itself. Its time sums all of its runs on this crystal, with any search of magnetic orders. A method with structure_from starts from that ground state, whose runs its time leaves out, and so does one with relaxed_again_from, which then relaxes the crystal by its own method. Runs on elements and free atoms, which many crystals share, are mostly left out too. Machines differ, so like runs' times can differ severalfold. K-points are counted before symmetry."], "calculated": {"the local density approximation": [{"method": "LDA", "program": "our DFT code", "notes": ["The ground state's runs didn't search the filling of the open d or f shell, so a state of lower energy, perhaps with a gap, may have been missed."], "values": {"volume": 22.21, "a": 15.253, "c": 19.091}, "magnetic_order": "ferromagnetic, undecided", "vCPU_hours": 1488, "longest_run": "Our DFT code, LDA single point with band energies (100 atoms, 75 k-points, bands at 37 k-points, spin-polarised): 6.5 h on 16 vCPUs (Intel Xeon)"}], "GGAs": [{"method": "PBEsol", "program": "our DFT code", "notes": ["The ground state's runs didn't search the filling of the open d or f shell, so a state of lower energy, perhaps with a gap, may have been missed."], "values": {"volume": 22.87, "a": 15.367, "c": 19.372}, "magnetic_order": "ferromagnetic, undecided", "vCPU_hours": 1769, "longest_run": "Our DFT code, PBEsol single point with band energies (100 atoms, 75 k-points, bands at 37 k-points, spin-polarised): 6.3 h on 16 vCPUs (Intel Xeon)"}]}, "without_a_value": [{"methods": ["r²SCAN in our DFT code"], "why": "It gave no result. The electrons settled in another state when the bands were calculated."}, {"methods": ["HSE06 in our DFT code", "HSE06+D3 in our DFT code", "HSEsol in our DFT code", "PBE0 in our DFT code", "B3LYP in our DFT code", "r²SCANh in our DFT code", "r²SCAN0 in our DFT code"], "why": "It gave no result. The electrons did not reach self-consistency."}, {"methods": ["RPBE in our DFT code", "revPBE in our DFT code", "BLYP in our DFT code", "revPBE+D3 in our DFT code", "r²SCAN+rVV10 in our DFT code", "r²SCAN+D3 in our DFT code", "r²SCAN+D4 in our DFT code", "AM05 in VASP", "BEEF-vdW in VASP", "vdW-DF2 in VASP", "rev-vdW-DF2 in VASP", "optB86b-vdW in VASP", "optB88-vdW in VASP", "vdW-DF-cx in VASP", "vdW-DF3-opt2 in VASP", "rVV10 in VASP", "LAK in VASP", "PBEsol in VASP", "r²SCAN in VASP", "PBE in VASP", "PBE in our DFT code", "PBE+D3 in our DFT code", "SCAN in VASP", "revTPSS in VASP", "MS2 in VASP", "r²SCAN-L in VASP", "OFR2 in VASP"], "why": "It gave no result. It was stopped before it finished."}, {"methods": ["r²SCAN in ABINIT"], "why": "Our set-up doesn't run it."}]}